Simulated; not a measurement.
{"formula": "MgAgSb", "space_group": "I-4c2", "property": "point defect", "of": {"defect": "interstitial Sb"}, "method": {"name": "HSE06 supercell at one k-point, with the atoms held where r²SCAN left them after a search in PBEsol, and corrected for its size", "program": "VASP 6.6.1, with our DFT code for the band gap and the permittivities, and pydefect 0.10.1 for the correction"}, "notes": ["Charges from −1 to −3 were calculated, in a supercell of 96 atoms whose images lie 13.0 Å apart. There, at one mean-value k-point, away from Γ, VASP relaxed eight defect structures with PBEsol, and then, with r²SCAN, the best at each charge that the defect held. A relaxation stops, often at its first step in the second functional, once it is predicted to gain under 4 meV more in the first or 8 meV in the second, and that gain is counted. One that runs out of steps may have up to 50 meV left. The size correction (after Kumagai and Oba) uses a static permittivity of 31 to 32 by axis.", "VASP then ran HSE06 on one of the defect's structures and on the perfect cell, with the atoms held. Those are the states that were stable in r²SCAN or might become so, and the hybrid hasn't tested any other charge. The valence-band top is the perfect cell's highest level, moved by r²SCAN's step from its k-point to the true top, and the gap of 0.3 eV is HSE06's by our DFT code. These values leave out spin–orbit coupling, which hardly changes the ground state's gap.", "Only its likeliest places were calculated, so a lower one may have been missed. Only the nearest neighbours are listed, so longer bonds may be left out.", "A shallow level's depth isn't the hybrid's own, since the model takes its mass and permittivity from the study in r²SCAN."], "caution": "Some of these results are doubtful; see the notes after them.", "values": {"host_band_gap_eV": 0.3, "stable_charges": [0, -1], "further_charges_may_be_stable": true, "transition_levels": [{"charges": "0/-1", "above_valence_band_eV": 0.0, "below_conduction_band_eV": 0.3, "kind": "shallow acceptor"}]}, "structure": {"cell": {"a": 9.221, "c": 12.653}, "sites": [["Mg", "16i", 0.0276, 0.2809, 0.1133], ["Ag", "4a", 0, 0, 0.25], ["Ag", "4b", 0, 0, 0], ["Ag", "8e", 0.2801, 0.2801, 0.25], ["Sb", "16i", 0.0267, 0.2661, 0.3832]], "relaxed_in": "r²SCAN", "starting_structure": "a measured one from the Crystallography Open Database"}, "ground_state": {"method": "r²SCAN", "program": "our DFT code", "energy_above_hull_meV_per_atom": 23, "magnetic_order": "none"}, "notes_on_the_results": {"notes": ["As the Fermi level rises through the gap, the defect's charge goes from 0 to −1. (0/−1) is shallow: no supercell had that charge, and a hydrogen-like model with a calculated band mass of 0.26 free-electron masses binds it by under 0.01 eV. No positive state was found to be stable in the gap.", "Counting from the valence-band top, the study from r²SCAN's energies, in the same gap, has (0/−1) shallow, under 0.01 eV from the valence-band top by a hydrogen-like model.", "At a charge of −1, it has 1 Sb at 2.72 Å, 3 Mg at 2.75 to 2.85 Å and 2 Ag at 2.94 to 3.02 Å, and one Sb atom has moved 1.3 Å away from it.", "No run was made at a charge of 0, so a deeper state there isn't ruled out. No run was made at a positive charge, since the search stops where PBEsol shows no level of the defect's own for more holes, so such a state isn't ruled out.", "Another form of this crystal is 3 meV per atom lower, so this one may be unstable to a distortion that this supercell can't hold.", "The remaining notes are on the crystal's structure and ground state.", "In r²SCAN, a gap as narrow as this crystal's is often half the real one, or less."], "on_the_method": {"known_error": "This sort of defect wasn't checked systematically, but donors' levels deeper than 0.1 eV were 0.3 eV from measured ones on average, and anion vacancies' 0.5 eV."}}, "run_times": {"this_property": ["Our DFT code, r²SCAN single point (24 atoms, 16 k-points): 24 s on 4 vCPUs (Intel Xeon).", "Our DFT code, HSE06 single point with band energies, 3 runs (24 atoms, 3×3×3 k-mesh): from 3.2 min (bands at 4 k-points) to 5.4 min (bands at 10 k-points) on 32 vCPUs (Intel Xeon), summing to 14 min.", "Our DFT code, r²SCAN single point with band energies (24 atoms, 75 k-points, bands at 4 k-points): 71 s on 4 vCPUs (Intel Xeon).", "Our DFT code, r²SCAN DFPT Γ-point phonons, permittivity and Born charges with their ground state (24 atoms, 75 k-points, 8×8×8 k-mesh for the density and further k-points of its own for the field's response): 21 min on 16 vCPUs (Intel Xeon).", "pydefect, finite-size charge corrections, 10 runs: 1 to 2 s each on 4 vCPUs (AMD EPYC), summing to 18 s.", "Its runs, timed or not, include those on the perfect crystal, and the semilocal search for the defect's structures."]}}